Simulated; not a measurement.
{"formula": "Bi3TiNbO9", "space_group": "P2_1", "property": "orbital make-up of the electronic states", "method": {"name": "r²SCAN, with Löwdin's projections of the states", "program": "our DFT code", "known_error": "In our tests on 61 crystals, our DFT code and VASP agreed within 0.05 eV on a centre and 1 point on a share nine times in ten, but another choice of orbitals often changes a share by 10 to 60% of itself, and typically moves a centre by 0.1 eV, or by 0.3 for an early metal's d and 0.7 for a metal's p."}, "notes": ["Our DFT code projects the states on free atoms' orbitals, made orthogonal by Löwdin's method, and our own script averages over energy, so counts and shares are approximate.", "A shell's centre is the mean energy of the middle 80% of its filled states, over all its element's atoms, and its marks are the means around their 10% and 90% points. Its count includes its share of the bonds, so a formally empty shell has one too.", "What a shell has below the lowest energy that is counted, as in the 2s bands of N, O and F, is left out, so its count can be short.", "Energies are from the valence-band top, and states are counted down to −12 eV, or −17 for Bi 6s. A shell may have gaps between its marks, so its centre is a mean and needn't be a level. Weight in a distant band can pull a mark far out, and the centre too.", "The shares of the highest filled and the lowest empty state are means over any states that are degenerate with them. Those within 0.3 eV can differ, since a flatter band nearby can outweigh that state.", "The rest of the states lies in shells that aren't named, such as most elements' outer s, or in no orbital, as between the atoms. Most metals' empty p shells aren't projected on, so their neighbours' counts and shares take in part of that weight.", "These states are calculated without spin–orbit coupling, which would split Bi 6p.", "The remaining notes are on the crystal's structure and ground state.", "With spin–orbit coupling a gap in r²SCAN is usually too narrow, so it needn't be nearer the real one than the gap without."], "values": {"filled_shells": {"Bi 6s": {"electrons_per_atom": 1.8, "centre_eV": -8.04, "lower_mark_eV": -9.9, "upper_mark_eV": -0.9}, "Bi 6p": {"electrons_per_atom": 1.3, "centre_eV": -3.61, "lower_mark_eV": -5.1, "upper_mark_eV": -1.4}, "Ti 3d": {"electrons_per_atom": 2.0, "centre_eV": -3.13, "lower_mark_eV": -4.8, "upper_mark_eV": -1.4}, "Nb 4d": {"electrons_per_atom": 2.5, "centre_eV": -3.91, "lower_mark_eV": -5.2, "upper_mark_eV": -1.9}, "O 2p": {"electrons_per_atom": 4.9, "centre_eV": -2.52, "lower_mark_eV": -4.9, "upper_mark_eV": -0.8}}, "shares_within_0.3_eV_of_the_valence_band_top_percent": {"O 2p": 80, "Bi 6s": 13, "Bi 6p": 2, "Nb 4d": 1, "Ti 3d": 1, "the rest": 3}, "shares_within_0.3_eV_of_the_conduction_band_bottom_percent": {"Ti 3d": 52, "Nb 4d": 34, "O 2p": 10, "Bi 6p": 2, "the rest": 2}, "shares_of_the_highest_filled_state_percent": {"O 2p": 86, "Bi 6s": 9, "Bi 6p": 1, "the rest": 3}, "shares_of_the_lowest_empty_state_percent": {"Ti 3d": 52, "Nb 4d": 37, "O 2p": 8, "Bi 6p": 2, "the rest": 1}}, "structure": {"cell": {"a": 5.398, "b": 5.459, "c": 12.936, "beta": 101.56}, "sites": [["Bi", "2a", 0.0239, -0.0077, 0.1], ["Bi", "2a", 0.2587, 1, 0.4989], ["Bi", "2a", 0.43, 0.9779, 0.8978], ["Ti", "2a", 0.333, 0.5506, 0.6745], ["Nb", "2a", 0.1662, 0.5527, 0.3247], ["O", "2a", 0.0331, 0.5564, 0.1819], ["O", "2a", 0.0304, 0.7925, 0.6309], ["O", "2a", 0.0959, 0.2942, 0.6327], ["O", "2a", 0.2386, 0.7611, -0.0006], ["O", "2a", 0.2602, 0.2611, -0.0001], ["O", "2a", 0.3257, 0.5961, 0.4998], ["O", "2a", 0.3404, 0.5723, 0.8134], ["O", "2a", 0.3676, 0.8733, 0.33], ["O", "2a", 0.4708, 0.3715, 0.3302]], "relaxed_in": "r²SCAN", "starting_structure": "a calculated one from the Materials Project"}, "ground_state": {"method": "r²SCAN", "program": "our DFT code", "energy_above_hull_meV_per_atom": 0, "magnetic_order": "none"}, "notes_on_the_results": {"notes": ["The remaining notes are on the crystal's structure and ground state.", "Without spin–orbit coupling, a wide gap in r²SCAN of an oxide of Bi is typically within about 10% of the measured edge of absorption."]}, "run_times": {"this_property": ["Our DFT code, r²SCAN single point with density of states (28 atoms, 75 k-points, 550-point k-mesh for the density of states): 2.3 min on 16 vCPUs (AMD EPYC)."]}}